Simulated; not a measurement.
{"material": "amorphous SiO₂/largely crystalline HfO₂ with an oxide layer of 75% Ta and 25% Sn", "family": "dipole layers between amorphous silica and largely crystalline hafnia", "design": {"dopant": "Ta", "codopant": "Sn", "share": 25}, "added_cations_1e14_per_cm2": {"Sn": 1.81, "Ta": 5.44}, "method": "Learned potentials made this structure. NEP89 quenched the two films, and PET-MAD relaxed them, and then, with every mass set to 25 u, melted the middle of the stack at 5000 K, held it at 3200 K for 4.5 ps, cooled it to 1400 K in 9 ps and then to 100 K, and relaxed it. r²SCAN at 500 eV (PAW, Γ point, dipole correction) then relaxed it for up to 12 steps, towards 0.12 eV/Å. Atoms tagged 0 stayed where the potentials put them, and those tagged 2 moved as one body. The undoped stacks' and crystalline oxides' values were calculated beforehand in the DFT code, with the same PAW files. A threshold shift is the vacuum step of a blank, which is the same stack with a layer of HfO₂, less this stack's.", "check_against_measurements": "This method missed its check: for six elements, differences between mean shifts were 0.32 V off, where 0.25 was allowed and predicting no change gives 0.44. That supports a large change's direction, and not its size. The other quantities are unchecked. No measured shift was compared for Sn.", "limits": "There is no silicon channel, gate metal or fixed charge, and the layer was put at the interface by hand. The potentials have no explicit long-range electrostatics. PET-MAD's energies favour large dipoles more than r²SCAN's do, so it probably exaggerates differences between layers. The slab's free faces can set its gap. The melt's height is fixed by an assumed volume for each oxide, which the added thickness mostly repeats.", "note": "This is one small glass. Its step scatters from glass to glass by 0.6 to 1.2 V, depending on the layer, so only the mean of many is a prediction. A state's shares are as the DFT code divides it among the atoms, and another division would give other shares.", "zero_of_the_shifts": "The blank only adds HfO₂ to HfO₂, which should shift nothing, yet its vacuum step lies 0.26 ± 0.05 V from that of the stack with no layer, for an unknown cause. So the zero of these shifts is unsure by about that much, and those from the blank were mostly more negative than the measured ones. This layer's mean shift is negative from the blank and positive from the stack with no layer, so the calculation doesn't show which way it moves a threshold.", "threshold_shift_of_all_cells_V": {"mean": -0.155, "standard_error": 0.073, "cells": 118, "mean_from_the_stack_with_no_layer": 0.145}, "r2SCAN": {"vacuum_step_hafnia_less_silica_eV": -1.464, "slab_gap_eV": 3.389, "highest_filled_state_shares": {"Si": 0.0, "O": 0.95, "Hf": 0.05, "Ta": 0.0, "Sn": 0.0}, "lowest_empty_state_shares": {"Si": 0.01, "O": 0.46, "Hf": 0.1, "Ta": 0.31, "Sn": 0.12}, "threshold_shift_V": 0.303, "largest_force_left_eV_per_angstrom": 0.066, "dopants": {"Sn": {"effective_coordination_number": 5.58, "oxygen_bond_angstrom": 2.057, "share_of_its_oxygens_on_Si": 0.4, "share_of_its_oxygens_on_Hf": 0.5}, "Ta": {"effective_coordination_number": 5.12, "oxygen_bond_angstrom": 1.953, "share_of_its_oxygens_on_Si": 0.22, "share_of_its_oxygens_on_Hf": 0.67}}, "Si_O_Si_bridges": 41, "oxygens_on_one_Si": 13, "O_O_bonds": 0}, "structure_from_the_learned_potentials": {"cell_angstrom": [10.5, 10.5, 30.0], "elements": "Si Si O O Si O Si O Si Si O O O O O O Si O O Si O O Si O O O O O Si O O O O Si O O Si Si O O Si O Si Si O O Si Si O O O O O O Si O O O O O O O Si O O Si O Si Si O O Si O O O O O O Hf O Hf O O O Hf O O O O O O O Hf O O Hf O O O Hf O Hf Hf Hf Hf O Hf O Hf Hf O Hf O O O O O Hf O O Hf Hf O O Hf Hf O O O O O O O O O Hf Hf O O O Hf O Hf Hf O O O O Ta O O Sn O O O O Ta O O Ta O O O O Ta O Ta O Ta O Sn", "tags": "010100001110000111011110010011111110011000011100010101100011100111101110222111122111211111221222111121221221211221212112212121111211122211211112111111111111111111111111111", "positions_angstrom": [[4.026, 0.804, 6.225], [4.966, 4.928, 13.169], [7.85, 9.579, 5.379], [6.109, 7.268, 10.182], [6.425, 9.243, 6.137], [7.815, 1.216, 8.593], [9.622, 6.257, 6.054], [5.628, 2.714, 8.872], [6.384, 7.401, 11.81], [1.934, 10.446, 11.489], [2.285, 6.549, 12.016], [0.784, 2.546, 5.534], [5.471, 4.987, 5.585], [0.204, 5.222, 5.354], [9.85, 6.064, 7.673], [4.968, 4.892, 9.846], [6.771, 1.906, 9.695], [2.68, 9.203, 12.191], [6.724, 6.075, 7.646], [6.262, 5.856, 9.292], [10.125, 4.167, 9.506], [2.97, 2.442, 9.145], [0.1, 3.199, 10.718], [9.876, 7.841, 5.707], [8.093, 5.905, 5.545], [6.374, 9.007, 12.194], [2.8, 4.302, 5.473], [1.184, 4.244, 7.547], [3.026, 2.441, 13.048], [6.195, 0.63, 10.597], [1.358, 6.138, 9.585], [0.352, 10.23, 11.781], [3.811, 6.302, 16.999], [4.241, 3.526, 9.046], [7.605, 5.298, 9.974], [3.598, 0.368, 7.758], [8.024, 10.09, 8.502], [1.214, 5.686, 11.168], [5.212, 6.421, 12.495], [4.524, 2.376, 6.069], [1.084, 0.961, 5.837], [5.212, 10.276, 5.753], [9.383, 9.387, 5.949], [9.544, 0.291, 11.01], [1.468, 4.038, 11.201], [2.022, 10.254, 9.857], [1.238, 4.073, 5.935], [2.177, 0.593, 8.547], [4.113, 4.438, 7.726], [0.729, 1.239, 18.124], [6.049, 7.687, 5.738], [10.204, 0.008, 15.915], [2.629, 0.649, 5.356], [8.786, 9.788, 9.942], [5.398, 1.481, 14.57], [6.734, 9.429, 7.739], [9.28, 9.691, 7.554], [1.032, 0.646, 7.425], [6.486, 4.265, 13.092], [7.508, 2.836, 10.773], [6.793, 5.482, 16.296], [10.432, 10.447, 5.256], [4.257, 4.004, 6.168], [3.926, 3.759, 12.586], [9.736, 3.368, 12.116], [2.132, 7.876, 12.953], [10.18, 5.961, 11.673], [0.467, 5.274, 8.567], [6.773, 0.1, 12.04], [8.384, 0.411, 12.127], [0.544, 8.043, 13.279], [6.55, 6.152, 6.052], [5.43, 9.764, 23.932], [7.896, 8.345, 22.59], [2.88, 9.888, 24.046], [3.802, 2.962, 20.711], [8.982, 7.398, 18.106], [0.125, 1.221, 22.047], [2.113, 10.12, 18.464], [10.403, 9.915, 24.089], [9.732, 1.341, 23.736], [5.734, 2.949, 15.269], [0.139, 8.242, 22.042], [0.951, 6.711, 20.19], [9.499, 4.678, 23.603], [0.471, 3.045, 16.451], [3.292, 8.46, 18.695], [8.86, 6.447, 20.611], [6.331, 8.306, 18.426], [0.192, 4.739, 21.972], [2.991, 6.545, 23.973], [7.92, 4.493, 22.419], [10.169, 1.061, 19.986], [0.495, 3.004, 23.882], [8.365, 6.371, 24.063], [6.651, 9.949, 22.363], [5.388, 9.937, 20.554], [3.23, 4.507, 18.587], [5.356, 4.984, 21.973], [1.834, 3.037, 18.139], [5.46, 1.289, 22.127], [4.852, 1.378, 20.069], [4.135, 8.227, 23.484], [1.825, 3.0, 22.357], [4.954, 7.954, 19.89], [2.648, 8.254, 22.07], [1.536, 9.951, 22.439], [5.772, 0.474, 15.743], [4.187, 1.041, 23.736], [9.797, 8.158, 20.031], [6.176, 6.204, 19.763], [9.557, 8.02, 23.641], [0.305, 6.43, 23.945], [0.235, 9.147, 18.448], [2.725, 4.792, 22.129], [8.287, 4.617, 18.677], [5.712, 1.731, 24.744], [4.748, 4.562, 20.019], [3.186, 3.262, 16.488], [8.582, 2.95, 24.445], [6.861, 6.319, 22.546], [9.951, 4.737, 20.029], [7.97, 0.861, 23.015], [0.728, 4.821, 18.441], [4.254, 4.928, 23.638], [7.306, 6.31, 18.089], [0.579, 5.589, 14.205], [8.958, 2.825, 20.176], [4.971, 8.7, 16.356], [3.411, 3.005, 23.807], [3.663, 6.38, 20.123], [5.484, 7.944, 21.868], [8.752, 4.897, 13.927], [5.483, 6.757, 23.92], [2.665, 1.136, 22.215], [1.618, 6.455, 22.375], [8.024, 4.525, 11.697], [8.819, 1.269, 18.332], [5.943, 4.284, 24.424], [1.048, 2.894, 20.18], [9.917, 8.609, 16.662], [3.291, 1.229, 18.735], [2.206, 6.328, 18.609], [6.772, 2.798, 23.505], [7.831, 6.795, 12.384], [6.294, 2.887, 20.198], [4.518, 5.148, 14.713], [6.231, 1.018, 13.262], [9.695, 1.662, 16.581], [6.22, 0.974, 18.434], [2.445, 9.784, 16.481], [0.036, 3.691, 14.087], [9.159, 7.503, 15.149], [1.679, 2.768, 13.827], [3.874, 1.542, 14.099], [8.987, 9.946, 20.478], [9.676, 6.736, 13.537], [10.28, 1.645, 10.314], [1.34, 10.215, 20.405], [6.302, 9.902, 17.206], [2.592, 1.374, 11.86], [9.104, 2.452, 14.765], [2.964, 7.775, 14.34], [7.941, 2.799, 16.799], [7.536, 2.774, 18.756], [7.998, 9.542, 16.727], [4.5, 4.516, 16.554], [5.682, 3.998, 18.081], [3.196, 8.107, 16.171], [1.436, 7.373, 16.914], [7.468, 3.936, 15.139]]}, "structure_after_r2SCAN": {"cell_angstrom": [10.5, 10.5, 30.0], "elements": "Si Si O O Si O Si O Si Si O O O O O O Si O O Si O O Si O O O O O Si O O O O Si O O Si Si O O Si O Si Si O O Si Si O O O O O O Si O O O O O O O Si O O Si O Si Si O O Si O O O O O O Hf O Hf O O O Hf O O O O O O O Hf O O Hf O O O Hf O Hf Hf Hf Hf O Hf O Hf Hf O Hf O O O O O Hf O O Hf Hf O O Hf Hf O O O O O O O O O Hf Hf O O O Hf O Hf Hf O O O O Ta O O Sn O O O O Ta O O Ta O O O O Ta O Ta O Ta O Sn", "tags": "010100001110000111011110010011111110011000011100010101100011100111101110222111122111211111221222111121221221211221212112212121111211122211211112111111111111111111111111111", "positions_angstrom": [[4.026, 0.804, 6.225], [4.745, 4.891, 13.032], [7.85, 9.579, 5.379], [6.059, 7.223, 10.122], [6.425, 9.243, 6.137], [7.815, 1.216, 8.593], [9.622, 6.257, 6.054], [5.628, 2.714, 8.872], [6.26, 7.347, 11.748], [1.822, 10.372, 11.437], [2.183, 6.465, 12.051], [0.784, 2.546, 5.534], [5.471, 4.987, 5.585], [0.204, 5.222, 5.354], [9.85, 6.064, 7.673], [4.917, 4.86, 9.857], [6.724, 1.846, 9.674], [2.545, 9.116, 12.147], [6.724, 6.075, 7.646], [6.221, 5.81, 9.257], [10.087, 4.149, 9.468], [2.958, 2.411, 9.131], [-0.012, 3.191, 10.714], [9.876, 7.841, 5.707], [8.093, 5.905, 5.545], [6.252, 8.945, 12.153], [2.8, 4.302, 5.473], [1.184, 4.244, 7.547], [2.823, 2.379, 12.959], [6.132, 0.536, 10.504], [1.346, 6.12, 9.601], [0.25, 10.182, 11.773], [3.408, 6.195, 16.92], [4.221, 3.498, 9.034], [7.54, 5.193, 9.931], [3.598, 0.368, 7.758], [8.024, 10.09, 8.502], [1.128, 5.631, 11.161], [5.054, 6.381, 12.39], [4.524, 2.376, 6.069], [1.084, 0.961, 5.837], [5.212, 10.276, 5.753], [9.383, 9.387, 5.949], [9.441, 0.266, 11.032], [1.371, 3.994, 11.185], [1.934, 10.198, 9.81], [1.238, 4.073, 5.935], [2.177, 0.593, 8.547], [4.113, 4.438, 7.726], [0.185, 1.157, 17.926], [6.049, 7.687, 5.738], [9.612, -0.083, 15.701], [2.629, 0.649, 5.356], [8.729, 9.754, 9.948], [5.165, 1.413, 14.444], [6.734, 9.429, 7.739], [9.28, 9.691, 7.554], [1.032, 0.646, 7.425], [6.274, 4.234, 13.045], [7.396, 2.741, 10.82], [6.418, 5.424, 16.207], [10.432, 10.447, 5.256], [4.257, 4.004, 6.168], [3.768, 3.664, 12.48], [9.605, 3.39, 12.094], [1.966, 7.818, 12.929], [10.089, 5.954, 11.613], [0.467, 5.274, 8.567], [6.646, 0.037, 11.98], [8.254, 0.344, 12.133], [0.386, 7.979, 13.27], [6.55, 6.152, 6.052], [4.823, 9.623, 23.759], [7.289, 8.204, 22.417], [2.273, 9.747, 23.872], [3.263, 2.834, 20.565], [8.588, 7.229, 17.924], [-0.486, 1.075, 21.871], [1.568, 10.018, 18.323], [9.796, 9.775, 23.915], [9.125, 1.2, 23.562], [5.41, 2.901, 15.136], [-0.462, 8.088, 21.866], [0.372, 6.524, 20.024], [8.892, 4.538, 23.43], [0.101, 2.909, 16.197], [2.746, 8.359, 18.508], [8.264, 6.342, 20.378], [5.869, 8.168, 18.309], [-0.421, 4.611, 21.801], [2.384, 6.404, 23.8], [7.313, 4.352, 22.246], [9.606, 0.921, 19.796], [-0.112, 2.863, 23.709], [7.758, 6.23, 23.89], [6.044, 9.808, 22.189], [4.816, 9.818, 20.336], [2.655, 4.367, 18.526], [4.758, 4.841, 21.817], [1.374, 2.907, 17.957], [4.853, 1.148, 21.954], [4.311, 1.288, 19.907], [3.528, 8.087, 23.311], [1.218, 2.859, 22.183], [4.416, 7.826, 19.711], [2.041, 8.114, 21.896], [0.929, 9.81, 22.266], [5.625, 0.402, 15.591], [3.58, 0.9, 23.563], [9.254, 8.033, 19.844], [5.63, 6.079, 19.654], [8.95, 7.879, 23.467], [-0.302, 6.29, 23.771], [-0.292, 9.08, 18.305], [2.118, 4.652, 21.956], [7.754, 4.495, 18.575], [5.106, 1.591, 24.571], [4.204, 4.45, 19.865], [2.766, 3.268, 16.32], [7.975, 2.81, 24.271], [6.254, 6.179, 22.373], [9.419, 4.606, 19.84], [7.364, 0.72, 22.842], [0.175, 4.65, 18.243], [3.647, 4.788, 23.465], [6.866, 6.244, 18.021], [0.369, 5.496, 14.2], [8.41, 2.666, 20.02], [4.391, 8.843, 16.379], [2.804, 2.864, 23.634], [3.112, 6.283, 19.973], [4.876, 7.836, 21.702], [8.548, 4.837, 13.918], [4.876, 6.616, 23.747], [2.058, 0.996, 22.042], [1.011, 6.314, 22.202], [7.868, 4.449, 11.678], [8.27, 1.122, 18.135], [5.336, 4.143, 24.251], [0.494, 2.755, 20.016], [9.512, 8.505, 16.487], [2.747, 1.149, 18.535], [1.651, 6.151, 18.476], [6.165, 2.657, 23.332], [7.681, 6.692, 12.31], [5.746, 2.788, 20.041], [4.218, 5.131, 14.549], [5.996, 0.989, 13.124], [9.215, 1.552, 16.41], [5.721, 0.911, 18.29], [1.682, 9.579, 16.34], [-0.192, 3.587, 14.144], [8.806, 7.45, 14.961], [1.442, 2.719, 13.662], [3.62, 1.449, 14.038], [8.42, 9.81, 20.281], [9.522, 6.64, 13.451], [10.162, 1.63, 10.358], [0.786, 10.091, 20.239], [5.904, 9.824, 17.118], [2.477, 1.303, 11.768], [8.712, 2.388, 14.627], [2.76, 7.692, 14.33], [7.551, 2.786, 16.672], [7.017, 2.655, 18.603], [7.571, 9.306, 16.681], [4.127, 4.462, 16.349], [5.184, 3.882, 17.916], [2.716, 8.011, 16.166], [0.963, 7.162, 16.799], [7.142, 3.925, 15.02]]}, "run_times": ["melt and quench of 2 cells with the learned potential PET-MAD, 64 runs (171 atoms): 2,475 to 5,397 s each on 4 vCPUs (AMD EPYC, Intel Xeon).", "r²SCAN relaxation, 128 runs (171 atoms): 139 to 2,448 s each on 16 vCPUs (AMD EPYC, Intel Xeon).", "HSE06 single point, 4 runs (171 atoms): 484 to 1,053 s each on 16 vCPUs (AMD EPYC, Intel Xeon)."]}